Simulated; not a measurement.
{"material": "amorphous Si₀.₇Sr₀.₃O₁.₂₄N₀.₃₁ on GaN", "family": "amorphous insulators on GaN and silicon carbide", "design": {"channel": "GaN", "host": "Si", "guest": "Sr", "share": 0.3, "nitrogen": 0.2}, "what": "one periodic stack of amorphous Si₀.₇Sr₀.₃O₁.₂₄N₀.₃₁ and GaN(0001), with two interfaces", "formula": "Ga120Sr14H18N136O65Si33", "method": "Quenched from the melt with the learned potential PET-MAD, and partly relaxed in r²SCAN with the channel's inner planes held. The barriers use this stack's line-up, HSE06 edges for the channel, and dielectric-dependent PBE0 edges for the vibrating glass. The channel is two mirrored halves, whose backs are capped with hydrogen and face each other across a gap.", "check_against_measurements": {"summary": "Barriers for holes were compared with 18 photoemission values from three groups, mostly of simple oxides on GaN. A change of insulator within one group's values was 0.63 eV off, against 1.03 eV for predicting no change, but among the metal oxides alone it was hardly better than predicting no change. Barriers for electrons failed the same check (1.6 eV off, no better than no change), and oxynitrides, the interface's own dipole and the other properties are unchecked.", "properties": {"barrier for holes": {"bar": "missed, with an error in a change of 0.63 eV, where 0.5 was allowed and predicting no change gives 1.03", "least_change_taken_as_resolved": "0.65 eV"}}, "failed": {"barrier for electrons": "an error in a change of 1.63 eV, against a bar of 0.50 and 1.60 for predicting no change"}}, "known_limit": "Against 12 measured cases on GaN and SiC, ten of this method's conduction edges were within about 0.8 eV, as often high as low. MgO's was about 3 eV too low, and that of an oxide of Al and Ti 1.5 eV too high. So a change in the barrier for electrons between insulators was no better than predicting none.", "caveats": ["By our own rule, a cell is partly crystallised if its cations' strongest Bragg peak is over half a perfect crystal's. Glassy ones have 0.15 to 0.4 of it, and some lie between.", "The hybrid's gaps of these glasses can miss those of real films by about 2 eV either way. Silica's is 9.9 eV against a measured 8.9 (Afanas'ev and Stesmans, 2000), and MgO's barriers on GaN are 2.3 eV for holes and 0.1 for electrons, against a measured 1.2 and 2.8 (Supardan and colleagues, 2019)."], "against_photoemission": "This very pair wasn't compared. In the check's SiO₂ on GaN, the barrier for holes is within 0.1 eV of the median of 2 series of measurements (whose values span 1.2 eV). Nitrogen moves the valence edge, and this design may miss by another amount.", "quench_ps": 13.8, "partly_crystallised": false, "strongest_bragg_peak_of_the_cations": 0.167, "barriers_ev": {"electrons": 3.636, "holes": -0.259}, "r2scan_gap_at_one_k_point_ev": 0.179, "largest_force_left_ev_angstrom": 0.133, "structure_from_learned_potential": {"lattice_angstrom": [[9.567, 5.524, 0.0], [-9.567, 5.524, 0.0], [0.0, 0.0, 48.303]], "sites_fractional": [["Ga", 0.0019, 0.5014, 0.5754], ["Ga", 0.1654, 0.8289, 0.5803], ["Ga", 0.0085, 0.0078, 0.5854], ["Ga", 0.1614, 0.3338, 0.5793], ["Ga", 0.3336, 0.6682, 0.5805], ["Ga", 0.3322, 0.1602, 0.5811], ["Ga", 0.4895, 0.4935, 0.581], ["Ga", 0.6615, 0.8253, 0.5839], ["Ga", 0.5015, 0.9945, 0.5805], ["Ga", 0.6693, 0.3341, 0.579], ["Ga", 0.8311, 0.6669, 0.5753], ["Ga", 0.8301, 0.1659, 0.5801], ["N", 0.1692, 0.6672, 0.5658], ["N", 0.3333, 0.9942, 0.5677], ["N", 0.1682, 0.1679, 0.568], ["N", 0.3308, 0.5001, 0.5669], ["N", 0.5036, 0.8305, 0.5667], ["N", 0.4979, 0.3319, 0.5688], ["N", 0.6604, 0.6606, 0.5683], ["N", 0.8331, 0.9951, 0.5711], ["N", 0.664, 0.1643, 0.567], ["N", 0.8349, 0.504, 0.5655], ["N", 0.9987, 0.8376, 0.5687], ["N", 0.9944, 0.3301, 0.5653], ["Ga", 0.1685, 0.6678, 0.526], ["Ga", 0.334, 0.9993, 0.5272], ["Ga", 0.1665, 0.1663, 0.5275], ["Ga", 0.3329, 0.5005, 0.5268], ["Ga", 0.5007, 0.8331, 0.527], ["Ga", 0.499, 0.3331, 0.5273], ["Ga", 0.6642, 0.6665, 0.5268], ["Ga", 0.8335, 0.9985, 0.5286], ["Ga", 0.6663, 0.1655, 0.5268], ["Ga", 0.8332, 0.4999, 0.5253], ["Ga", 0.0014, 0.836, 0.5271], ["Ga", 0.9994, 0.332, 0.5257], ["N", 0.0, 0.5, 0.5138], ["N", 0.1667, 0.8333, 0.5138], ["N", 0.0, 0.0, 0.5138], ["N", 0.1667, 0.3333, 0.5138], ["N", 0.3333, 0.6667, 0.5138], ["N", 0.3333, 0.1667, 0.5138], ["N", 0.5, 0.5, 0.5138], ["N", 0.6667, 0.8333, 0.5138], ["N", 0.5, 0.0, 0.5138], ["N", 0.6667, 0.3333, 0.5138], ["N", 0.8333, 0.6667, 0.5138], ["N", 0.8333, 0.1667, 0.5138], ["Ga", 0.0, 0.5, 0.4733], ["Ga", 0.1667, 0.8333, 0.4733], ["Ga", 0.0, 0.0, 0.4733], ["Ga", 0.1667, 0.3333, 0.4733], ["Ga", 0.3333, 0.6667, 0.4733], ["Ga", 0.3333, 0.1667, 0.4733], ["Ga", 0.5, 0.5, 0.4733], ["Ga", 0.6667, 0.8333, 0.4733], ["Ga", 0.5, 0.0, 0.4733], ["Ga", 0.6667, 0.3333, 0.4733], ["Ga", 0.8333, 0.6667, 0.4733], ["Ga", 0.8333, 0.1667, 0.4733], ["N", 0.1667, 0.6667, 0.4601], ["N", 0.3333, 1.0, 0.4601], ["N", 0.1667, 0.1667, 0.4601], ["N", 0.3333, 0.5, 0.4601], ["N", 0.5, 0.8333, 0.4601], ["N", 0.5, 0.3333, 0.4601], ["N", 0.6667, 0.6667, 0.4601], ["N", 0.8333, 1.0, 0.4601], ["N", 0.6667, 0.1667, 0.4601], ["N", 0.8333, 0.5, 0.4601], ["N", 0.0, 0.8333, 0.4601], ["N", 1.0, 0.3333, 0.4601], ["Ga", 0.1667, 0.6667, 0.4196], ["Ga", 0.3333, 1.0, 0.4196], ["Ga", 0.1667, 0.1667, 0.4196], ["Ga", 0.3333, 0.5, 0.4196], ["Ga", 0.5, 0.8333, 0.4196], ["Ga", 0.5, 0.3333, 0.4196], ["Ga", 0.6667, 0.6667, 0.4196], ["Ga", 0.8333, 1.0, 0.4196], ["Ga", 0.6667, 0.1667, 0.4196], ["Ga", 0.8333, 0.5, 0.4196], ["Ga", 0.0, 0.8333, 0.4196], ["Ga", 1.0, 0.3333, 0.4196], ["N", 0.0, 0.5, 0.4063], ["N", 0.1667, 0.8333, 0.4063], ["N", 0.0, 0.0, 0.4063], ["N", 0.1667, 0.3333, 0.4063], ["N", 0.3333, 0.6667, 0.4063], ["N", 0.3333, 0.1667, 0.4063], ["N", 0.5, 0.5, 0.4063], ["N", 0.6667, 0.8333, 0.4063], ["N", 0.5, 0.0, 0.4063], ["N", 0.6667, 0.3333, 0.4063], ["N", 0.8333, 0.6667, 0.4063], ["N", 0.8333, 0.1667, 0.4063], ["Ga", 0.0, 0.5, 0.3658], ["Ga", 0.1667, 0.8333, 0.3658], ["Ga", 0.0, 0.0, 0.3658], ["Ga", 0.1667, 0.3333, 0.3658], ["Ga", 0.3333, 0.6667, 0.3658], ["Ga", 0.3333, 0.1667, 0.3658], ["Ga", 0.5, 0.5, 0.3658], ["Ga", 0.6667, 0.8333, 0.3658], ["Ga", 0.5, 0.0, 0.3658], ["Ga", 0.6667, 0.3333, 0.3658], ["Ga", 0.8333, 0.6667, 0.3658], ["Ga", 0.8333, 0.1667, 0.3658], ["N", 0.1667, 0.6667, 0.3525], ["N", 0.3333, 1.0, 0.3525], ["N", 0.1667, 0.1667, 0.3525], ["N", 0.3333, 0.5, 0.3525], ["N", 0.5, 0.8333, 0.3525], ["N", 0.5, 0.3333, 0.3525], ["N", 0.6667, 0.6667, 0.3525], ["N", 0.8333, 1.0, 0.3525], ["N", 0.6667, 0.1667, 0.3525], ["N", 0.8333, 0.5, 0.3525], ["N", 0.0, 0.8333, 0.3525], ["N", 1.0, 0.3333, 0.3525], ["H", 0.3333, 1.0, 0.3314], ["H", 0.1667, 0.1667, 0.3314], ["H", 0.3333, 0.5, 0.3314], ["H", 0.5, 0.8333, 0.3314], ["H", 0.6667, 0.6667, 0.3314], ["H", 0.6667, 0.1667, 0.3314], ["H", 0.8333, 0.5, 0.3314], ["H", 0.0, 0.8333, 0.3314], ["H", 1.0, 0.3333, 0.3314], ["Ga", 0.0055, 0.5103, 0.9963], ["Ga", 0.169, 0.8341, 0.9984], ["Ga", 0.9974, 0.9939, 0.003], ["Ga", 0.1688, 0.334, 0.0001], ["Ga", 0.3465, 0.6643, 0.9957], ["Ga", 0.3386, 0.1668, 0.0019], ["Ga", 0.4966, 0.4904, 0.0011], ["Ga", 0.6864, 0.8385, 0.0021], ["Ga", 0.4907, 0.989, 0.9988], ["Ga", 0.667, 0.3321, 0.0005], ["Ga", 0.8348, 0.6693, 0.0051], ["Ga", 0.8344, 0.16, 0.9983], ["N", 0.178, 0.6688, 0.0104], ["N", 0.3318, 0.9954, 0.0146], ["N", 0.167, 0.165, 0.0133], ["N", 0.3342, 0.499, 0.0136], ["N", 0.5104, 0.8304, 0.0111], ["N", 0.5034, 0.3314, 0.0151], ["N", 0.6645, 0.6612, 0.0135], ["N", 0.8399, 0.0088, 0.0167], ["N", 0.6648, 0.1597, 0.0105], ["N", 0.8365, 0.5008, 0.0122], ["N", 0.0021, 0.8307, 0.0154], ["N", 0.9967, 0.3361, 0.0103], ["Ga", 0.169, 0.6671, 0.0521], ["Ga", 0.3329, 0.9989, 0.0541], ["Ga", 0.1672, 0.1672, 0.0539], ["Ga", 0.3331, 0.5007, 0.0536], ["Ga", 0.5003, 0.8323, 0.0528], ["Ga", 0.5003, 0.333, 0.0547], ["Ga", 0.6653, 0.6656, 0.0546], ["Ga", 0.8341, 0.0019, 0.0556], ["Ga", 0.6662, 0.1645, 0.0527], ["Ga", 0.8343, 0.499, 0.0538], ["Ga", 0.0017, 0.8339, 0.0552], ["Ga", 0.999, 0.3337, 0.0524], ["N", 0.0, 0.5, 0.067], ["N", 0.1667, 0.8333, 0.067], ["N", 0.0, 0.0, 0.067], ["N", 0.1667, 0.3333, 0.067], ["N", 0.3333, 0.6667, 0.067], ["N", 0.3333, 0.1667, 0.067], ["N", 0.5, 0.5, 0.067], ["N", 0.6667, 0.8333, 0.067], ["N", 0.5, 0.0, 0.067], ["N", 0.6667, 0.3333, 0.067], ["N", 0.8333, 0.6667, 0.067], ["N", 0.8333, 0.1667, 0.067], ["Ga", 0.0, 0.5, 0.1075], ["Ga", 0.1667, 0.8333, 0.1075], ["Ga", 0.0, 0.0, 0.1075], ["Ga", 0.1667, 0.3333, 0.1075], ["Ga", 0.3333, 0.6667, 0.1075], ["Ga", 0.3333, 0.1667, 0.1075], ["Ga", 0.5, 0.5, 0.1075], ["Ga", 0.6667, 0.8333, 0.1075], ["Ga", 0.5, 0.0, 0.1075], ["Ga", 0.6667, 0.3333, 0.1075], ["Ga", 0.8333, 0.6667, 0.1075], ["Ga", 0.8333, 0.1667, 0.1075], ["N", 0.1667, 0.6667, 0.1208], ["N", 0.3333, 1.0, 0.1208], ["N", 0.1667, 0.1667, 0.1208], ["N", 0.3333, 0.5, 0.1208], ["N", 0.5, 0.8333, 0.1208], ["N", 0.5, 0.3333, 0.1208], ["N", 0.6667, 0.6667, 0.1208], ["N", 0.8333, 1.0, 0.1208], ["N", 0.6667, 0.1667, 0.1208], ["N", 0.8333, 0.5, 0.1208], ["N", 0.0, 0.8333, 0.1208], ["N", 1.0, 0.3333, 0.1208], ["Ga", 0.1667, 0.6667, 0.1613], ["Ga", 0.3333, 1.0, 0.1613], ["Ga", 0.1667, 0.1667, 0.1613], ["Ga", 0.3333, 0.5, 0.1613], ["Ga", 0.5, 0.8333, 0.1613], ["Ga", 0.5, 0.3333, 0.1613], ["Ga", 0.6667, 0.6667, 0.1613], ["Ga", 0.8333, 1.0, 0.1613], ["Ga", 0.6667, 0.1667, 0.1613], ["Ga", 0.8333, 0.5, 0.1613], ["Ga", 0.0, 0.8333, 0.1613], ["Ga", 1.0, 0.3333, 0.1613], ["N", 0.0, 0.5, 0.1746], ["N", 0.1667, 0.8333, 0.1746], ["N", 0.0, 0.0, 0.1746], ["N", 0.1667, 0.3333, 0.1746], ["N", 0.3333, 0.6667, 0.1746], ["N", 0.3333, 0.1667, 0.1746], ["N", 0.5, 0.5, 0.1746], ["N", 0.6667, 0.8333, 0.1746], ["N", 0.5, 0.0, 0.1746], ["N", 0.6667, 0.3333, 0.1746], ["N", 0.8333, 0.6667, 0.1746], ["N", 0.8333, 0.1667, 0.1746], ["Ga", 0.0, 0.5, 0.2151], ["Ga", 0.1667, 0.8333, 0.2151], ["Ga", 0.0, 0.0, 0.2151], ["Ga", 0.1667, 0.3333, 0.2151], ["Ga", 0.3333, 0.6667, 0.2151], ["Ga", 0.3333, 0.1667, 0.2151], ["Ga", 0.5, 0.5, 0.2151], ["Ga", 0.6667, 0.8333, 0.2151], ["Ga", 0.5, 0.0, 0.2151], ["Ga", 0.6667, 0.3333, 0.2151], ["Ga", 0.8333, 0.6667, 0.2151], ["Ga", 0.8333, 0.1667, 0.2151], ["N", 0.1667, 0.6667, 0.2283], ["N", 0.3333, 1.0, 0.2283], ["N", 0.1667, 0.1667, 0.2283], ["N", 0.3333, 0.5, 0.2283], ["N", 0.5, 0.8333, 0.2283], ["N", 0.5, 0.3333, 0.2283], ["N", 0.6667, 0.6667, 0.2283], ["N", 0.8333, 1.0, 0.2283], ["N", 0.6667, 0.1667, 0.2283], ["N", 0.8333, 0.5, 0.2283], ["N", 0.0, 0.8333, 0.2283], ["N", 1.0, 0.3333, 0.2283], ["H", 0.3333, 1.0, 0.2494], ["H", 0.1667, 0.1667, 0.2494], ["H", 0.3333, 0.5, 0.2494], ["H", 0.5, 0.8333, 0.2494], ["H", 0.6667, 0.6667, 0.2494], ["H", 0.6667, 0.1667, 0.2494], ["H", 0.8333, 0.5, 0.2494], ["H", 0.0, 0.8333, 0.2494], ["H", 1.0, 0.3333, 0.2494], ["Si", 0.9869, 0.2193, 0.7626], ["O", 0.6625, 0.2539, 0.7375], ["O", 0.8931, 0.6027, 0.6434], ["Si", 0.4734, 0.5746, 0.9436], ["O", 0.3454, 0.7035, 0.6178], ["O", 0.8672, 0.4085, 0.7071], ["N", 0.4343, 0.5167, 0.9084], ["O", 0.5307, 0.9751, 0.6177], ["O", 0.6698, 0.1809, 0.7875], ["Sr", 0.1077, 0.3817, 0.8188], ["O", 0.8328, 0.0967, 0.9601], ["O", 0.259, 0.659, 0.8178], ["Sr", 0.5351, 0.7251, 0.7968], ["Si", 0.565, 0.1946, 0.766], ["Si", 0.5778, 0.6195, 0.6383], ["Si", 0.3879, 0.3823, 0.8447], ["O", 0.4774, 0.4606, 0.9637], ["N", 0.6852, 0.3651, 0.6672], ["O", 0.3102, 0.9532, 0.7114], ["Si", 0.5008, 0.879, 0.8817], ["Si", 0.7203, 0.6655, 0.7512], ["Sr", 0.5637, 0.4205, 0.7071], ["Sr", 0.4749, 0.0736, 0.6598], ["N", 0.0862, 0.7105, 0.9102], ["O", 0.8585, 0.6809, 0.9393], ["O", 0.2839, 0.9961, 0.922], ["Sr", 0.0185, 0.6753, 0.7196], ["O", 0.5442, 0.7632, 0.8791], ["O", 0.1224, 0.7842, 0.6165], ["O", 0.408, 0.9078, 0.9646], ["O", 0.8774, 0.238, 0.857], ["O", 0.8999, 0.168, 0.792], ["N", 0.1416, 0.3604, 0.6169], ["Si", 0.0397, 0.6323, 0.8792], ["O", 0.075, 0.9488, 0.7167], ["O", 0.0508, 0.0375, 0.6236], ["N", 0.3116, 0.343, 0.8148], ["Sr", 0.2484, 0.9932, 0.8723], ["O", 0.5243, 0.3069, 0.7751], ["Si", 0.0495, 0.6465, 0.6344], ["O", 0.7178, 0.6412, 0.7847], ["N", 0.8922, 0.4741, 0.8803], ["O", 0.6704, 0.5562, 0.6242], ["O", 0.5101, 0.3213, 0.9178], ["O", 0.2602, 0.2657, 0.6515], ["O", 0.2583, 0.4951, 0.6643], ["O", 0.4963, 0.8499, 0.665], ["Si", 0.2377, 0.713, 0.8472], ["O", 0.157, 0.5473, 0.708], ["Sr", 0.8202, 0.0158, 0.6566], ["Si", 0.9915, 0.3483, 0.6283], ["O", 0.5645, 0.6326, 0.7413], ["Si", 0.3885, 0.3405, 0.9026], ["N", 0.9705, 0.3681, 0.6626], ["Sr", 0.8028, 0.2556, 0.9161], ["N", 0.3528, 0.1513, 0.9636], ["O", 0.1807, 0.5915, 0.8718], ["O", 0.719, 0.3562, 0.6146], ["Si", 0.7085, 0.1184, 0.8506], ["O", 0.6308, 0.7068, 0.9423], ["O", 0.9035, 0.4504, 0.8231], ["N", 0.1031, 0.7481, 0.8506], ["Sr", 0.6609, 0.444, 0.813], ["Si", 0.1228, 0.2412, 0.9382], ["O", 0.1343, 0.6477, 0.6614], ["O", 0.6714, 0.9477, 0.7722], ["Si", 0.725, 0.0682, 0.795], ["O", 0.4242, 0.8643, 0.9113], ["O", 0.3271, 0.1259, 0.618], ["Si", 0.7661, 0.7376, 0.9238], ["Sr", 0.0425, 0.6624, 0.7952], ["Si", 0.3336, 0.8991, 0.7422], ["Si", 0.2334, 0.0453, 0.7023], ["N", 0.0693, 0.0729, 0.9518], ["N", 0.118, 0.8512, 0.9618], ["O", 0.6535, 0.3344, 0.9628], ["O", 0.0157, 0.0995, 0.7492], ["O", 0.2479, 0.2456, 0.9201], ["N", 0.2187, 0.0217, 0.6679], ["Sr", 0.1859, 0.5456, 0.9224], ["Si", 0.4895, 0.8221, 0.6324], ["O", 0.6752, 0.253, 0.8488], ["O", 0.0129, 0.5023, 0.6146], ["O", 0.836, 0.8691, 0.9753], ["O", 0.3774, 0.6345, 0.9575], ["O", 0.857, 0.9835, 0.7035], ["Sr", 0.6663, 0.0061, 0.725], ["Si", 0.8375, 0.357, 0.7393], ["O", 0.4259, 0.4966, 0.6219], ["O", 0.4272, 0.0461, 0.7598], ["O", 0.3226, 0.1997, 0.7157], ["O", 0.3844, 0.8584, 0.8582], ["Si", 0.1995, 0.0197, 0.9494], ["N", 0.5264, 0.5442, 0.8502], ["Si", 0.7365, 0.4638, 0.6389], ["O", 0.8431, 0.9092, 0.9214], ["Si", 0.554, 0.6201, 0.8814], ["O", 0.0094, 0.5646, 0.9587], ["O", 0.8465, 0.8308, 0.7468], ["O", 0.6335, 0.0388, 0.8803], ["Si", 0.5097, 0.2422, 0.946], ["O", 0.0259, 0.2747, 0.9189], ["O", 0.4272, 0.8298, 0.7357], ["Si", 0.124, 0.5078, 0.6767], ["Si", 0.9435, 0.9637, 0.7279], ["Sr", 0.417, 0.6567, 0.7056], ["O", 0.8829, 0.2354, 0.7408], ["O", 0.56, 0.5987, 0.6706], ["Si", 0.0191, 0.702, 0.9415], ["O", 0.7686, 0.5815, 0.7308], ["N", 0.3533, 0.2699, 0.8708], ["O", 0.7205, 0.1485, 0.6807], ["O", 0.1338, 0.3498, 0.7695], ["Si", 0.2727, 0.4052, 0.6392], ["Si", 0.4114, 0.9652, 0.934], ["Si", 0.8884, 0.989, 0.951], ["O", 0.7126, 0.6712, 0.8934], ["Si", 0.8477, 0.3747, 0.8524], ["O", 0.861, 0.2019, 0.6178], ["Si", 0.2047, 0.1028, 0.6407], ["Si", 0.8024, 0.3168, 0.6786], ["N", 0.6716, 0.002, 0.8264], ["Sr", 0.2837, 0.2432, 0.7673], ["O", 0.9186, 0.4818, 0.76], ["O", 0.1857, 0.8035, 0.757], ["O", 0.5468, 0.1222, 0.9322], ["O", 0.1741, 0.3557, 0.9626], ["N", 0.6222, 0.7812, 0.6233]]}, "structure_after_r2scan": {"lattice_angstrom": [[9.567, 5.524, 0.0], [-9.567, 5.524, 0.0], [0.0, 0.0, 48.303]], "sites_fractional": [["Ga", 0.0001, 0.5014, 0.576], ["Ga", 0.1644, 0.8292, 0.5811], ["Ga", 0.0063, 0.008, 0.5856], ["Ga", 0.1594, 0.3338, 0.5798], ["Ga", 0.3319, 0.668, 0.5805], ["Ga", 0.3293, 0.1587, 0.5821], ["Ga", 0.4891, 0.4937, 0.5814], ["Ga", 0.6597, 0.8256, 0.5836], ["Ga", 0.5, 0.9953, 0.5808], ["Ga", 0.6673, 0.3333, 0.5792], ["Ga", 0.8288, 0.6659, 0.5764], ["Ga", 0.8285, 0.166, 0.5802], ["N", 0.1671, 0.6671, 0.5659], ["N", 0.3317, 0.9943, 0.5679], ["N", 0.1669, 0.1682, 0.5681], ["N", 0.3297, 0.4998, 0.5671], ["N", 0.5018, 0.8312, 0.5666], ["N", 0.4956, 0.3306, 0.569], ["N", 0.6592, 0.6607, 0.568], ["N", 0.8319, 0.9958, 0.5707], ["N", 0.6626, 0.1643, 0.567], ["N", 0.8335, 0.504, 0.5657], ["N", 0.9972, 0.8369, 0.5691], ["N", 0.9931, 0.3309, 0.5653], ["Ga", 0.1683, 0.6679, 0.5263], ["Ga", 0.3338, 0.9993, 0.5275], ["Ga", 0.1665, 0.1665, 0.5278], ["Ga", 0.3326, 0.5004, 0.5271], ["Ga", 0.5006, 0.8333, 0.5271], ["Ga", 0.4984, 0.3328, 0.5277], ["Ga", 0.6642, 0.6665, 0.527], ["Ga", 0.8334, 0.9987, 0.5288], ["Ga", 0.666, 0.1654, 0.5269], ["Ga", 0.8332, 0.5003, 0.5257], ["Ga", 0.001, 0.8357, 0.5276], ["Ga", 0.9993, 0.3323, 0.526], ["N", 0.0, 0.5, 0.5138], ["N", 0.1667, 0.8333, 0.5138], ["N", 0.0, 0.0, 0.5138], ["N", 0.1667, 0.3333, 0.5138], ["N", 0.3333, 0.6667, 0.5138], ["N", 0.3333, 0.1667, 0.5138], ["N", 0.5, 0.5, 0.5138], ["N", 0.6667, 0.8333, 0.5138], ["N", 0.5, 0.0, 0.5138], ["N", 0.6667, 0.3333, 0.5138], ["N", 0.8333, 0.6667, 0.5138], ["N", 0.8333, 0.1667, 0.5138], ["Ga", 0.0, 0.5, 0.4733], ["Ga", 0.1667, 0.8333, 0.4733], ["Ga", 0.0, 0.0, 0.4733], ["Ga", 0.1667, 0.3333, 0.4733], ["Ga", 0.3333, 0.6667, 0.4733], ["Ga", 0.3333, 0.1667, 0.4733], ["Ga", 0.5, 0.5, 0.4733], ["Ga", 0.6667, 0.8333, 0.4733], ["Ga", 0.5, 0.0, 0.4733], ["Ga", 0.6667, 0.3333, 0.4733], ["Ga", 0.8333, 0.6667, 0.4733], ["Ga", 0.8333, 0.1667, 0.4733], ["N", 0.1667, 0.6667, 0.4601], ["N", 0.3333, 1.0, 0.4601], ["N", 0.1667, 0.1667, 0.4601], ["N", 0.3333, 0.5, 0.4601], ["N", 0.5, 0.8333, 0.4601], ["N", 0.5, 0.3333, 0.4601], ["N", 0.6667, 0.6667, 0.4601], ["N", 0.8333, 1.0, 0.4601], ["N", 0.6667, 0.1667, 0.4601], ["N", 0.8333, 0.5, 0.4601], ["N", 0.0, 0.8333, 0.4601], ["N", 1.0, 0.3333, 0.4601], ["Ga", 0.1667, 0.6667, 0.4196], ["Ga", 0.3333, 1.0, 0.4196], ["Ga", 0.1667, 0.1667, 0.4196], ["Ga", 0.3333, 0.5, 0.4196], ["Ga", 0.5, 0.8333, 0.4196], ["Ga", 0.5, 0.3333, 0.4196], ["Ga", 0.6667, 0.6667, 0.4196], ["Ga", 0.8333, 1.0, 0.4196], ["Ga", 0.6667, 0.1667, 0.4196], ["Ga", 0.8333, 0.5, 0.4196], ["Ga", 0.0, 0.8333, 0.4196], ["Ga", 1.0, 0.3333, 0.4196], ["N", 0.0, 0.5, 0.4063], ["N", 0.1667, 0.8333, 0.4063], ["N", 0.0, 0.0, 0.4063], ["N", 0.1667, 0.3333, 0.4063], ["N", 0.3333, 0.6667, 0.4063], ["N", 0.3333, 0.1667, 0.4063], ["N", 0.5, 0.5, 0.4063], ["N", 0.6667, 0.8333, 0.4063], ["N", 0.5, 0.0, 0.4063], ["N", 0.6667, 0.3333, 0.4063], ["N", 0.8333, 0.6667, 0.4063], ["N", 0.8333, 0.1667, 0.4063], ["Ga", 0.0, 0.5, 0.3658], ["Ga", 0.1667, 0.8333, 0.3658], ["Ga", 0.0, 0.0, 0.3658], ["Ga", 0.1667, 0.3333, 0.3658], ["Ga", 0.3333, 0.6667, 0.3658], ["Ga", 0.3333, 0.1667, 0.3658], ["Ga", 0.5, 0.5, 0.3658], ["Ga", 0.6667, 0.8333, 0.3658], ["Ga", 0.5, 0.0, 0.3658], ["Ga", 0.6667, 0.3333, 0.3658], ["Ga", 0.8333, 0.6667, 0.3658], ["Ga", 0.8333, 0.1667, 0.3658], ["N", 0.1667, 0.6667, 0.3525], ["N", 0.3333, 1.0, 0.3525], ["N", 0.1667, 0.1667, 0.3525], ["N", 0.3333, 0.5, 0.3525], ["N", 0.5, 0.8333, 0.3525], ["N", 0.5, 0.3333, 0.3525], ["N", 0.6667, 0.6667, 0.3525], ["N", 0.8333, 1.0, 0.3525], ["N", 0.6667, 0.1667, 0.3525], ["N", 0.8333, 0.5, 0.3525], ["N", 0.0, 0.8333, 0.3525], ["N", 1.0, 0.3333, 0.3525], ["H", 0.3333, 1.0, 0.3314], ["H", 0.1667, 0.1667, 0.3314], ["H", 0.3333, 0.5, 0.3314], ["H", 0.5, 0.8333, 0.3314], ["H", 0.6667, 0.6667, 0.3314], ["H", 0.6667, 0.1667, 0.3314], ["H", 0.8333, 0.5, 0.3314], ["H", 0.0, 0.8333, 0.3314], ["H", 1.0, 0.3333, 0.3314], ["Ga", 0.0069, 0.5132, 0.9973], ["Ga", 0.1714, 0.8392, 0.9988], ["Ga", 0.9961, 0.9943, 0.0038], ["Ga", 0.1693, 0.3363, 0.9999], ["Ga", 0.3464, 0.667, 0.9965], ["Ga", 0.339, 0.1698, 0.0015], ["Ga", 0.4972, 0.4937, 0.0011], ["Ga", 0.6869, 0.8415, 0.0017], ["Ga", 0.4923, 0.9929, 0.999], ["Ga", 0.6669, 0.3353, 0.0002], ["Ga", 0.8362, 0.6716, 0.0024], ["Ga", 0.8355, 0.1635, 0.9986], ["N", 0.1795, 0.673, 0.0111], ["N", 0.3338, 0.9999, 0.0148], ["N", 0.1665, 0.1666, 0.0132], ["N", 0.3345, 0.5007, 0.014], ["N", 0.5112, 0.8337, 0.0115], ["N", 0.5035, 0.3342, 0.0151], ["N", 0.6668, 0.6646, 0.013], ["N", 0.8388, 0.0112, 0.0172], ["N", 0.6659, 0.1636, 0.0107], ["N", 0.8364, 0.5034, 0.0123], ["N", 0.0015, 0.8307, 0.0155], ["N", 0.9983, 0.339, 0.0109], ["Ga", 0.1693, 0.6679, 0.0522], ["Ga", 0.333, 0.9995, 0.0541], ["Ga", 0.1672, 0.1675, 0.0537], ["Ga", 0.3331, 0.5007, 0.0536], ["Ga", 0.5007, 0.8329, 0.0527], ["Ga", 0.5003, 0.3333, 0.0545], ["Ga", 0.6662, 0.666, 0.054], ["Ga", 0.8337, 0.0019, 0.0558], ["Ga", 0.6663, 0.1652, 0.0525], ["Ga", 0.8341, 0.5001, 0.0534], ["Ga", 0.0009, 0.8328, 0.055], ["Ga", 0.9992, 0.334, 0.0524], ["N", 0.0, 0.5, 0.067], ["N", 0.1667, 0.8333, 0.067], ["N", 0.0, 0.0, 0.067], ["N", 0.1667, 0.3333, 0.067], ["N", 0.3333, 0.6667, 0.067], ["N", 0.3333, 0.1667, 0.067], ["N", 0.5, 0.5, 0.067], ["N", 0.6667, 0.8333, 0.067], ["N", 0.5, 0.0, 0.067], ["N", 0.6667, 0.3333, 0.067], ["N", 0.8333, 0.6667, 0.067], ["N", 0.8333, 0.1667, 0.067], ["Ga", 0.0, 0.5, 0.1075], ["Ga", 0.1667, 0.8333, 0.1075], ["Ga", 0.0, 0.0, 0.1075], ["Ga", 0.1667, 0.3333, 0.1075], ["Ga", 0.3333, 0.6667, 0.1075], ["Ga", 0.3333, 0.1667, 0.1075], ["Ga", 0.5, 0.5, 0.1075], ["Ga", 0.6667, 0.8333, 0.1075], ["Ga", 0.5, 0.0, 0.1075], ["Ga", 0.6667, 0.3333, 0.1075], ["Ga", 0.8333, 0.6667, 0.1075], ["Ga", 0.8333, 0.1667, 0.1075], ["N", 0.1667, 0.6667, 0.1208], ["N", 0.3333, 1.0, 0.1208], ["N", 0.1667, 0.1667, 0.1208], ["N", 0.3333, 0.5, 0.1208], ["N", 0.5, 0.8333, 0.1208], ["N", 0.5, 0.3333, 0.1208], ["N", 0.6667, 0.6667, 0.1208], ["N", 0.8333, 1.0, 0.1208], ["N", 0.6667, 0.1667, 0.1208], ["N", 0.8333, 0.5, 0.1208], ["N", 0.0, 0.8333, 0.1208], ["N", 1.0, 0.3333, 0.1208], ["Ga", 0.1667, 0.6667, 0.1613], ["Ga", 0.3333, 1.0, 0.1613], ["Ga", 0.1667, 0.1667, 0.1613], ["Ga", 0.3333, 0.5, 0.1613], ["Ga", 0.5, 0.8333, 0.1613], ["Ga", 0.5, 0.3333, 0.1613], ["Ga", 0.6667, 0.6667, 0.1613], ["Ga", 0.8333, 1.0, 0.1613], ["Ga", 0.6667, 0.1667, 0.1613], ["Ga", 0.8333, 0.5, 0.1613], ["Ga", 0.0, 0.8333, 0.1613], ["Ga", 1.0, 0.3333, 0.1613], ["N", 0.0, 0.5, 0.1746], ["N", 0.1667, 0.8333, 0.1746], ["N", 0.0, 0.0, 0.1746], ["N", 0.1667, 0.3333, 0.1746], ["N", 0.3333, 0.6667, 0.1746], ["N", 0.3333, 0.1667, 0.1746], ["N", 0.5, 0.5, 0.1746], ["N", 0.6667, 0.8333, 0.1746], ["N", 0.5, 0.0, 0.1746], ["N", 0.6667, 0.3333, 0.1746], ["N", 0.8333, 0.6667, 0.1746], ["N", 0.8333, 0.1667, 0.1746], ["Ga", 0.0, 0.5, 0.2151], ["Ga", 0.1667, 0.8333, 0.2151], ["Ga", 0.0, 0.0, 0.2151], ["Ga", 0.1667, 0.3333, 0.2151], ["Ga", 0.3333, 0.6667, 0.2151], ["Ga", 0.3333, 0.1667, 0.2151], ["Ga", 0.5, 0.5, 0.2151], ["Ga", 0.6667, 0.8333, 0.2151], ["Ga", 0.5, 0.0, 0.2151], ["Ga", 0.6667, 0.3333, 0.2151], ["Ga", 0.8333, 0.6667, 0.2151], ["Ga", 0.8333, 0.1667, 0.2151], ["N", 0.1667, 0.6667, 0.2283], ["N", 0.3333, 1.0, 0.2283], ["N", 0.1667, 0.1667, 0.2283], ["N", 0.3333, 0.5, 0.2283], ["N", 0.5, 0.8333, 0.2283], ["N", 0.5, 0.3333, 0.2283], ["N", 0.6667, 0.6667, 0.2283], ["N", 0.8333, 1.0, 0.2283], ["N", 0.6667, 0.1667, 0.2283], ["N", 0.8333, 0.5, 0.2283], ["N", 0.0, 0.8333, 0.2283], ["N", 1.0, 0.3333, 0.2283], ["H", 0.3333, 1.0, 0.2494], ["H", 0.1667, 0.1667, 0.2494], ["H", 0.3333, 0.5, 0.2494], ["H", 0.5, 0.8333, 0.2494], ["H", 0.6667, 0.6667, 0.2494], ["H", 0.6667, 0.1667, 0.2494], ["H", 0.8333, 0.5, 0.2494], ["H", 0.0, 0.8333, 0.2494], ["H", 1.0, 0.3333, 0.2494], ["Si", 0.9753, 0.2204, 0.7667], ["O", 0.6419, 0.2321, 0.7373], ["O", 0.8869, 0.6082, 0.6417], ["Si", 0.4739, 0.5825, 0.9445], ["O", 0.3417, 0.7037, 0.6175], ["O", 0.8515, 0.4004, 0.7081], ["N", 0.4403, 0.5324, 0.9095], ["O", 0.5268, 0.9764, 0.6179], ["O", 0.6548, 0.1738, 0.7884], ["Sr", 0.1121, 0.3597, 0.8282], ["O", 0.8376, 0.1054, 0.961], ["O", 0.2753, 0.6605, 0.8218], ["Sr", 0.5432, 0.7253, 0.8094], ["Si", 0.545, 0.1785, 0.7663], ["Si", 0.5738, 0.6204, 0.6375], ["Si", 0.4166, 0.4156, 0.8435], ["O", 0.4753, 0.4645, 0.9639], ["N", 0.6825, 0.3701, 0.6671], ["O", 0.3066, 0.9698, 0.7114], ["Si", 0.508, 0.8923, 0.8833], ["Si", 0.6977, 0.672, 0.7483], ["Sr", 0.5589, 0.422, 0.706], ["Sr", 0.4552, 0.0547, 0.664], ["N", 0.0785, 0.7121, 0.912], ["O", 0.8555, 0.6836, 0.9451], ["O", 0.2849, 0.0017, 0.9216], ["Sr", 0.0033, 0.6795, 0.717], ["O", 0.5691, 0.7893, 0.8829], ["O", 0.1256, 0.7854, 0.6174], ["O", 0.4109, 0.9185, 0.965], ["O", 0.8773, 0.242, 0.8602], ["O", 0.8834, 0.1565, 0.7949], ["N", 0.1356, 0.3597, 0.6172], ["Si", 0.041, 0.6404, 0.8801], ["O", 0.0673, 0.9505, 0.7205], ["O", 0.0431, 0.0393, 0.6235], ["N", 0.3425, 0.3946, 0.8135], ["Sr", 0.2484, 0.0049, 0.8707], ["O", 0.5142, 0.2995, 0.7741], ["Si", 0.0446, 0.6466, 0.6349], ["O", 0.6945, 0.6507, 0.7815], ["N", 0.8935, 0.483, 0.8802], ["O", 0.6619, 0.5525, 0.623], ["O", 0.5096, 0.3302, 0.917], ["O", 0.2608, 0.2681, 0.6508], ["O", 0.2481, 0.4925, 0.6644], ["O", 0.4886, 0.8443, 0.6643], ["Si", 0.2407, 0.7187, 0.8494], ["O", 0.1453, 0.5392, 0.7091], ["Sr", 0.8173, 0.0225, 0.657], ["Si", 0.9852, 0.3473, 0.6288], ["O", 0.5336, 0.6006, 0.7372], ["Si", 0.3925, 0.3568, 0.9014], ["N", 0.9607, 0.3636, 0.6632], ["Sr", 0.8042, 0.272, 0.9149], ["N", 0.354, 0.1589, 0.9632], ["O", 0.1824, 0.597, 0.8742], ["O", 0.7184, 0.3569, 0.6145], ["Si", 0.7083, 0.1289, 0.8521], ["O", 0.6322, 0.7155, 0.9461], ["O", 0.9312, 0.4506, 0.8233], ["N", 0.1117, 0.7594, 0.8531], ["Sr", 0.7129, 0.4599, 0.8014], ["Si", 0.1263, 0.2512, 0.9373], ["O", 0.1206, 0.6429, 0.663], ["O", 0.6459, 0.9336, 0.7759], ["Si", 0.7074, 0.0596, 0.7972], ["O", 0.4287, 0.8707, 0.913], ["O", 0.3149, 0.1158, 0.6187], ["Si", 0.7673, 0.7419, 0.9277], ["Sr", 0.0987, 0.5958, 0.7853], ["Si", 0.33, 0.8976, 0.7395], ["Si", 0.2203, 0.054, 0.7036], ["N", 0.0747, 0.0832, 0.9506], ["N", 0.1212, 0.8608, 0.9626], ["O", 0.6525, 0.3437, 0.9628], ["O", 0.0088, 0.1058, 0.7524], ["O", 0.2517, 0.2606, 0.9189], ["N", 0.1973, 0.0199, 0.6695], ["Sr", 0.1869, 0.5552, 0.9233], ["Si", 0.487, 0.8228, 0.6317], ["O", 0.685, 0.2675, 0.8472], ["O", 0.0096, 0.5029, 0.6152], ["O", 0.8452, 0.8819, 0.9759], ["O", 0.3766, 0.6401, 0.9588], ["O", 0.8837, 0.0242, 0.7022], ["Sr", 0.6738, 0.9994, 0.728], ["Si", 0.8134, 0.3428, 0.7399], ["O", 0.4198, 0.4984, 0.6219], ["O", 0.4108, 0.0266, 0.7618], ["O", 0.3085, 0.2112, 0.7156], ["O", 0.3888, 0.863, 0.8603], ["Si", 0.2017, 0.0271, 0.9488], ["N", 0.546, 0.5754, 0.8523], ["Si", 0.7318, 0.4642, 0.6384], ["O", 0.8441, 0.9119, 0.9229], ["Si", 0.5673, 0.6398, 0.8838], ["O", 0.0129, 0.572, 0.9606], ["O", 0.8012, 0.8447, 0.7411], ["O", 0.6315, 0.0568, 0.8823], ["Si", 0.51, 0.2525, 0.9453], ["O", 0.0263, 0.2851, 0.9192], ["O", 0.4319, 0.8441, 0.729], ["Si", 0.1129, 0.5019, 0.6778], ["Si", 0.9411, 0.9803, 0.7285], ["Sr", 0.4108, 0.6592, 0.7026], ["O", 0.8743, 0.236, 0.7439], ["O", 0.5579, 0.6005, 0.6697], ["Si", 0.0193, 0.7079, 0.9433], ["O", 0.7652, 0.6006, 0.7291], ["N", 0.357, 0.2953, 0.8689], ["O", 0.7079, 0.1448, 0.681], ["O", 0.1113, 0.3639, 0.7751], ["Si", 0.2673, 0.4057, 0.6393], ["Si", 0.414, 0.975, 0.9343], ["Si", 0.8954, 0.0006, 0.9514], ["O", 0.7179, 0.6735, 0.8977], ["Si", 0.857, 0.3842, 0.8523], ["O", 0.8558, 0.202, 0.6177], ["Si", 0.1952, 0.1014, 0.6414], ["Si", 0.7909, 0.3126, 0.6789], ["N", 0.6649, 0.004, 0.8297], ["Sr", 0.326, 0.3437, 0.7641], ["O", 0.8733, 0.4658, 0.7616], ["O", 0.1835, 0.7797, 0.7519], ["O", 0.548, 0.1326, 0.9324], ["O", 0.1745, 0.3612, 0.9627], ["N", 0.6189, 0.7816, 0.6227]]}, "definitions": "The barrier for holes is the channel's valence edge less the insulator's, and that for electrons is the insulator's conduction edge less the channel's. By our own rule, the glass's valence edge passes over one filled level for every 20 anions, which in oxides usually puts it 0.2 to 0.7 eV under the highest, and with nitrogen can put it further. Its conduction edge passes over up to as many empty levels that are spread over fewer than ten atoms.", "run_times": ["r²SCAN and HSE06 on the channel's crystal (4 atoms): 11 s on 16 vCPUs (Intel Xeon).", "melt, quench and vibrations of the glass with PET-MAD, 6 runs (117 atoms): 1,943 to 2,346 s each on 4 vCPUs (AMD EPYC).", "r²SCAN relaxation of the glass in the DFT code, 6 runs (117 atoms): 270 to 652 s each on 16 vCPUs (AMD EPYC, Intel Xeon).", "levels of the glass in the DFT code, once with HSE06 and twice with dielectric-dependent PBE0, 6 runs (117 atoms): 281 to 407 s each on 16 vCPUs (Intel Xeon).", "melt and quench of the insulator on the channel with PET-MAD, 10 runs (296 atoms): 750 to 1,705 s each on 16 vCPUs (AMD EPYC, Intel Xeon).", "r²SCAN relaxation of the stack in the DFT code, 10 runs (386 atoms): 484 to 1,129 s each on 16 vCPUs (Intel Xeon)."]}